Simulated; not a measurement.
{"formula": "MnFe3Si4", "space_group": "R3", "property": "magnetic moments under pressure", "method": {"name": "r²SCAN, from cells of slightly less and more volume with the shape and atoms relaxed, at 0 K", "program": "dft", "known_error": "In our tests of r²SCAN on three strongly magnetic metals, the net moment's fall with pressure was within 12% of the measured one in two of them, but three times too small in YFe₂, and in 29 crystals whose d ln m/d ln V was 1 or more, another meta-GGA found no magnetic order in half, and typically differed by a factor of two in the rest."}, "notes": ["The remaining notes are on the crystal's structure and ground state.", "r²SCAN puts the magnetic metals Cr, Fe and Co too low in energy beside many of their compounds, so one that has been made can seem unstable, most of all where that element is among its competing phases.", "r²SCAN can give a metal moments that are too large, or that the real one lacks, and can choose the wrong order."], "structure": {"cell": {"a": 6.284, "c": 7.803}, "sites": [["Mn", "3a", 0, 0, 0], ["Fe", "9b", 0.0187, 0.7545, 0.4806], ["Si", "3a", 0, 0, 0.6993], ["Si", "9b", 0.1018, 0.4007, 0.9157]], "relaxed_in": "r²SCAN", "starting_structure": "a calculated one from the Open Quantum Materials Database"}, "values": {"log_moment_slope_with_log_volume": 1.04, "hydrostatic_bulk_modulus_GPa": 208}, "ground_state": {"method": "r²SCAN", "program": "dft", "energy_above_hull_meV_per_atom": 24, "magnetic_order": "ferromagnetic"}, "notes_on_the_results": {"notes": ["With 2% less and more volume (steps of 0.02 in ln V), and the shape and atoms relaxed, in the same magnetic order, the pressure changes by +4.38 and −3.94 GPa, which is a bulk modulus of 208 GPa. Each 1% of volume changes a by 0.32% and c by 0.37%.", "The integral of the spin density's size, which is 0.84 μB per atom, changes by −1.95% when squeezed and by +2.20% when stretched, so d ln m/d ln V is 1.04. The net moment changes by −0.050 and +0.062 μB per formula unit."]}, "run_times": {"this_property": ["r²SCAN relaxation in a fixed cell, 5 runs (8 atoms, 1,024 k-points, spin-polarised): from 30 s (2 steps) to 45 s (4 steps) on 16 vCPUs (AMD EPYC), summing to 3.0 min."]}}